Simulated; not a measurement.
{"formula": "NdPt", "space_group": "Pnma", "property": "plasma frequency and Fermi velocity", "method": {"name": "r²SCAN", "program": "Our DFT code and BoltzTraP2 26.3.1", "known_error": "In our tests on 28 metals, its plasma frequencies missed the measured ones by 13% in the median and were mostly too high, most of all in the magnets Fe and FeSn, at 1.7 and 2.6 times the measured."}, "notes": ["BoltzTraP2 interpolated the bands from 472 irreducible k-points. The sums over the Fermi surface are at 300 K, without spin–orbit coupling. The plasma frequency is Drude's, unscreened. All electrons are taken to have one mean free path λ, which isn't calculated. Correlations that make electrons heavier are left out.", "The remaining notes are on the crystal's structure and ground state.", "Nd is calculated as trivalent, with its 4f electrons held in the core, so their moment and levels are left out. Its PAW file is pslibrary's, regenerated with an added f projector that was set by agreement with VASP.", "The ground state's values with spin–orbit coupling are our DFT code's without it, plus the changes that VASP finds in r²SCAN, since our DFT code can't add it with our PAW files that hold 4f electrons in the core."], "values": {"plasma_frequency_eV": 3.73, "rms_fermi_velocity_1e5_m_per_s": 4.87, "resistivity_times_mean_free_path_1e-16_ohm_m2": 18.0, "lowest_plasma_frequency_eV": 3.0, "highest_plasma_frequency_eV": 4.13, "resistivity_times_mean_free_path_along_best_axis_1e-16_ohm_m2": 14.2, "resistivity_times_mean_free_path_along_worst_axis_1e-16_ohm_m2": 26.3}, "structure": {"cell": {"a": 7.36, "b": 4.58, "c": 5.708}, "sites": [["Nd", "4c", 0.1828, 0.25, 0.1392], ["Pt", "4c", 0.0444, 0.25, 0.6527]], "relaxed_in": "r²SCAN", "starting_structure": "a calculated one from the Materials Project"}, "ground_state": {"method": "r²SCAN", "program": "our DFT code", "energy_above_hull_meV_per_atom": 0, "magnetic_order_without_4f_moments": "none"}, "notes_on_the_results": {"notes": ["The plasma frequency is 4.13 eV along b, 3.95 along a and 3.00 along c, with a root mean square of 3.73. On their own k-mesh, these sums have 0.54 states per eV and atom at the Fermi level.", "The resistivity times λ is 14.2 × 10⁻¹⁶ Ω m² along b, 17.2 along a and 26.3 along c, with a harmonic mean of 18.0."]}, "run_times": {"this_property": ["Our DFT code, r²SCAN single point with band energies (8 atoms, 240 k-points, bands at 81 k-points): 20 s on 4 vCPUs (AMD EPYC).", "Our DFT code, r²SCAN single point with band energies, 4 runs (8 atoms, 240 k-points): from 10 s (bands at 192 k-points) to 17 s (bands at 472 k-points) on 16 vCPUs (AMD EPYC), summing to 54 s.", "BoltzTraP2, band interpolation and Boltzmann transport, 3 runs (8 atoms, 4 bands): from 3 s (81 irreducible k-points) to 3 s (472 irreducible k-points) on 4 vCPUs (AMD EPYC), summing to 9 s.", "Together these used 16 vCPU-minutes."]}}